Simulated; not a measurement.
{"formula": "PrSbTe", "space_group": "P4/nmm", "property": "Seebeck coefficient against doping and temperature", "of": {"carriers": "holes"}, "method": {"name": "Boltzmann equation at a constant relaxation time, on r²SCAN's bands with spin–orbit coupling and without rVV10", "program": "VASP 6.6.1 and BoltzTraP2 26.3.1", "known_error": "In our tests on six undoped semimetals at 300 K, it had the wrong sign in four, and missed the measured coefficients by 9 to 177 μV/K. In later tests with our DFT code on ScAs and WSi₂, whose bands overlap by over 1 eV, it had the right signs, and missed their small coefficients by up to 7 μV/K. Our only test on a doped crystal whose bands overlap by over 0.1 eV in r²SCAN was Cu₃SbSe₄, which is really a semiconductor, and there it missed measured coefficients by up to 340 μV/K."}, "notes": ["The bands are VASP's, with its own PAW files, since our DFT code can't give spin–orbit coupling with the PAW files that we made to hold 4f in the core. So their gap without the coupling can differ from the ground state's.", "BoltzTraP2 interpolated the bands from 641 k-points that symmetry leaves distinct, and misses further points near the edges by about 17 meV.", "Each mass is that of one parabolic band with as many holes and the same conductivity or Seebeck coefficient. Those are of the holes alone, and count the undoped crystal's own among them.", "The values without an axis are for grains of all orientations side by side.", "While one sign of carrier conducts, the coefficient depends on how the relaxation time changes with energy, and not on its length. The second set of values has scattering in proportion to the density of states, which in doped crystals missed measurements by more, nearly always falling short, and sometimes had the wrong sign. Among undoped semimetals it had the measured sign in CoSi, NbP, NbAs, TaAs and ScAs, but on r²SCAN's bands not in Fe₂VAl.", "Doping only moves the Fermi level in the static crystal's bands, which is crude at 10²¹ per cm³. Phonon drag and polarons are left out, and whether the crystal can be so doped or so heated isn't calculated.", "The remaining notes are on the crystal's structure and ground state.", "Pr is calculated as trivalent, with its 4f electrons held in the core, so their moment and levels are left out. Its PAW file is pslibrary's, regenerated with an added f projector that was set by agreement with VASP.", "The ground state's values with spin–orbit coupling are our DFT code's without it, plus the changes that VASP finds in r²SCAN, since our DFT code can't add it with our PAW files that hold 4f electrons in the core."], "caution": "Some of these results are doubtful; see the notes after them.", "structure": {"origin_choice": 2, "cell": {"a": 4.341, "c": 9.627}, "sites": [["Pr", "2c", 0.25, 0.25, 0.2758], ["Sb", "2a", 0.75, 0.25, 0], ["Te", "2c", 0.25, 0.25, 0.6233]], "relaxed_in": "r²SCAN+rVV10", "starting_structure": "a calculated one from the Materials Project"}, "values": {"seebeck_coefficient_microvolt_per_K": null}, "ground_state": {"method": "r²SCAN+rVV10", "program": "our DFT code", "energy_above_hull_meV_per_atom": 0, "magnetic_order_without_4f_moments": "none"}, "notes_on_the_results": {"notes": ["The interpolation misses further points near the edges by about 17 meV, which is more than our check allows. So the figures are only a guide, and aren't counted as this crystal's values.", "The undoped crystal's own electrons and holes change the coefficient by 10 μV/K or more up to 10²¹ per cm³ at 300 K, up to 10²¹ at 600 K and up to 10²¹ at 900 K, and the second set's often at heavier doping and lower temperature too. Those values, of which some even have their sign reversed, hang on the overlap, and on giving electrons and holes the same relaxation time. r²SCAN can close a real gap.", "The bands have an overlap of 0.30 eV, against an overlap of 0.32 eV without spin–orbit coupling. A narrow gap or an overlap can change much with the method, and these results with it. The 4f electrons of Pr are held in the core. That leaves out their moments, which would scatter the carriers, and their levels, which may lie in the gap and trap them.", "Within 0.3 eV of their top, the valence bands have maxima at a point near k = (0.08, 0.08, 0) (4 valleys), at a point near k = (0.3, 0.12, 0.5) (8 valleys, 0.08 eV lower), at a point near k = (0.24, 0.17, 0.17) (16 valleys, 0.12 eV lower), at a point near k = (0.42, 0, 0.5) (4 valleys, 0.14 eV lower) and further off at other points. Here k is in the reciprocal axes of the conventional cell. Valleys with a barrier of under 15 meV between them count as one.", "If the real crystal has a gap, even HSE06 may leave it too narrow or closed, since the structure was relaxed without one, which can move the bonds that set it.", "The undoped values hang on the overlap, and the coefficient above all on the assumption that electrons and holes have the same relaxation time.", "The highest power factor is sought among the dopings of 10¹⁷ to 10²¹ per cm³ that give the coefficient the carriers' own sign, and leave the Fermi level within 0.5 eV of the overlap. At 600 and 900 K it is still rising at one of those limits. At 300, 600 and 900 K its coefficient is under 100 μV/K in size, so the carriers' own conduction of heat would leave a poor thermoelectric."]}, "run_times": {"this_property": ["VASP, r²SCAN single point, 3 runs (6 atoms): from 59 s (32 k-points, light settings) to 2.4 min (256 k-points) on 4 vCPUs (AMD EPYC), summing to 5.0 min.", "VASP, r²SCAN single point with band energies (6 atoms, 128 k-points, bands at 378 k-points): 19 min on 4 vCPUs (AMD EPYC).", "VASP, r²SCAN+SOC single point with band energies, 4 runs (6 atoms, 100 k-points): from 7.7 min (bands at 32 k-points) to 24 min (bands at 270 k-points) on 16 vCPUs, summing to 71 min.", "BoltzTraP2, band interpolation and Boltzmann transport (6 atoms, 12 bands, 641 irreducible k-points): 20 s on 4 vCPUs (AMD EPYC).", "BoltzTraP2, band interpolation and search for valleys (6 atoms, 12 bands, 641 irreducible k-points): 16 s on 4 vCPUs (AMD EPYC).", "Together these used 21 vCPU-hours."]}}